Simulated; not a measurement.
{"formula": "Sr2SnGeSe4", "space_group": "P2/m", "property": "electric field gradients and quadrupole couplings", "method": {"name": "r²SCAN+rVV10", "program": "dft", "known_error": "In our tests on 74 crystals, 83 quadrupole couplings of various elements lay typically 10% from the measured ones, and within 25% four times in five, though small ones can be far off."}, "notes": ["The gradients are for atoms at rest. Vzz is the tensor's principal value of largest size. A coupling is the size of eQVzz/h, for the isotope's tabulated quadrupole moment Q (Stone, IAEA, INDC(NDS)-0833, 2021). A site's number counts its element's sites in the structure's order.", "Spin–orbit coupling is left out, which can move the gradients at and beside Sn. In our tests it moved some heavy elements' by next to nothing, and Bi's in Bi₂Se₃ by over half.", "The remaining notes are on the crystal's structure and ground state.", "The gap in r²SCAN+rVV10 is typically 20 to 30% too narrow, by our tests."], "caution": "Some of these results are doubtful; see the notes after them.", "values": {"sites": {"Sr1": {"Vzz_1e21_V_per_m2": -0.67, "asymmetry": 0.85, "isotope": "87Sr", "quadrupole_coupling_size_MHz": 4.97, "highest_NQR_line_MHz": 0.778}, "Sr2": {"Vzz_1e21_V_per_m2": -1.14, "asymmetry": 0.68, "isotope": "87Sr", "quadrupole_coupling_size_MHz": 8.38, "highest_NQR_line_MHz": 1.34}, "Sn": {"Vzz_1e21_V_per_m2": 0.61, "asymmetry": 0.09}, "Ge": {"Vzz_1e21_V_per_m2": 0.56, "asymmetry": 0.29, "Vzz_axis": "at 52° to its shortest bond (to Se)", "isotope": "73Ge", "quadrupole_coupling_size_MHz": 2.64, "highest_NQR_line_MHz": 0.436}, "Se1": {"Vzz_1e21_V_per_m2": 3.38, "asymmetry": 0.27}, "Se2": {"Vzz_1e21_V_per_m2": -3.41, "asymmetry": 0.31}}}, "structure": {"cell": {"a": 7.417, "b": 4.279, "c": 7.427, "beta": 109.4}, "sites": [["Sr", "1a", 0, 0, 0], ["Sr", "1e", 0.5, 0.5, 0], ["Sn", "1f", 0, 0.5, 0.5], ["Ge", "1g", 0.5, 0, 0.5], ["Se", "2m", 0.2542, 0, 0.7387], ["Se", "2n", 0.2633, 0.5, 0.267]], "relaxed_in": "r²SCAN+rVV10", "starting_structure": "a calculated one from the Alexandria database"}, "ground_state": {"method": "r²SCAN+rVV10", "program": "dft", "energy_above_hull_meV_per_atom": 126, "magnetic_order": "none"}, "notes_on_the_results": {"notes": ["By Löwdin's projections, Ge's p orbital along the axis of Vzz holds 0.56 electrons, and the two across it 0.57 each on average. These counts move charge from anions to cations, so they compare only between sites with like neighbours, and to about 0.03 electron. In our tests an imbalance of under 0.2 electron followed the gradient poorly.", "Where the asymmetry is near 1, Vzz's sign and axis say little."]}, "run_times": {"this_property": ["r²SCAN+rVV10 single point with electric field gradients (8 atoms, 168 k-points): 25 s on 4 vCPUs (AMD EPYC).", "r²SCAN+rVV10 single point (8 atoms, 168 k-points): 28 s on 4 vCPUs (AMD EPYC).", "Together these used 3.5 vCPU-minutes."]}}